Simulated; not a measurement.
{"title": "On β-ZrF₄(100), one Zr atom takes 1 N₂H₄", "sort": "ligand addition", "process": "A model of a step in thermal atomic layer etching. Materials and reagents are varied systematically, so this pair needn't be a known or workable etch.", "surface": "β-ZrF₄(100). The reacting atom is one of the top Zr atoms, chosen for its low coordination. It starts with 6 F as neighbours, of which 1 F is terminal.", "notation": "Each energy is that of its equation's right side less the left, so it's negative where energy is released. What isn't in square brackets is a gas.", "series": [{"series": "On fluorides and fluorinated surfaces, a metal atom takes 1 N₂H₄", "what_changes": "the surface", "here": "β-ZrF₄(100)"}, {"series": "On β-ZrF₄(100), one Zr atom takes 1 of a neutral base", "what_changes": "the ligand", "here": "N₂H₄"}, {"series": "On β-ZrF₄(100), one Zr atom takes one N₂H₄ after another", "what_changes": "their number", "here": 1}], "method": {"slab": "The slab was cut from the crystal, at r²SCAN+rVV10's lattice, as a stoichiometric and nonpolar one whose ending the learned potential PET-MAD chose. Both its sides were relaxed in r²SCAN+rVV10 before its lowest atoms were held. For this record DFT relaxed all but the 54 held atoms of the slab's 160 (Zr₃₂F₁₂₈), in a periodic cell of 12.59 by 12.59 Å at 75° (1.54 nm²) that is 32.5 Å high.", "dft": "Plane-wave PAW DFT in our DFT code, with a cutoff of 570 eV (around which the plane waves fade out), the Γ point alone, Gaussian smearing of 0.02 eV and a dipole correction. Each gas is one molecule in a box, at the same cutoff. Structures were converged on r²SCAN+rVV10's own forces, to 0.03 eV/Å unless a doubt says otherwise, by our optimiser, in which a learned potential only chooses the next point. Each energy is then a single point with a search for lower electronic states, magnetic ones included. The values in HSE06-D3(BJ), rev-vdW-DF2, RPBE and ωB97M-V are such single points on r²SCAN+rVV10's structures, and not those methods' own minima or saddles. RPBE has no dispersion term, so can put a state that dispersion binds, as it does a large adsorbed molecule, far too high. VASP 6.6.1 repeated r²SCAN+rVV10's single points, with its own PAW datasets and a cutoff of 600 eV.", "search": "Each changed surface was searched with the potential PET-MAD-S 1.6, learned from r²SCAN without spin, with D3(BJ) added, in 144 to 480 relaxations from random starts, short hot dynamics, ligands placed anew and hops of anions. Only forms in which every ligand is whole and bonded to the reacting atom, and no other metal atom has moved by over 1.6 Å, were counted. Those counts include a deeper search, from new starts and with more moves of anions, for the surface without its Zr atom and 4 F. The vacancy was also searched without the limit on moves, which gained 0.1 eV at most. Molecules' shapes and spins were searched with the learned potential OrbMol-v2. DFT relaxed the lowest one or few of each, and its own lowest is given. A lower form may exist.", "crystal": "The bulk crystal is ZrF₄ in the space group C2/c, relaxed in r²SCAN+rVV10, with a 3×3×4 mesh of k-points."}, "known_errors": ["This sort of step hasn't been checked against measurements on surfaces.", "A search with twice the effort and another seed led DFT to a form of one of the changed surfaces over 0.1 eV lower in 11 of 46 repeated cases (by up to 1.33 eV). Those repeats were made without any deeper search. On halides, slabs with 1.5 to 2.1 times the atoms changed 12 cases' energies by 0.076 eV on average (2.1% of their mean size), and by at most 0.22. VASP, on the same structures and where it found the same total moments, changed 26 cases' energies by 0.035 eV on average (1.3% of their mean size), and by at most 0.18. A finer k-mesh changed 24 cases' energies by 0.007 eV on average (0.2% of their mean size), and by at most 0.08.", "With two or more ligands on the atom, one search alone can miss a far lower form. ", "Molecules and crystals passed our check of the changes between like cases, against measured or tabulated enthalpies, which include the vibrations that these energies lack. r²SCAN+rVV10's mean errors, with their shares of the enthalpies' mean size, were 0.17 eV (5%) for 19 sublimations of halides, 0.10 eV (9%) for 13 gaseous dimers and adducts, 0.31 eV (33%) for 9 gas reactions that each exchange two to four F for Cl (half of it from InF₃ alone) and 0.33 eV (35%) for 4 reactions that form gaseous acetylacetonates. In the first two groups its values mostly lie above the enthalpies. On r²SCAN+rVV10's structures the four shares were 4, 8, 50 and 52% in HSE06-D3(BJ); 11, 10, 39 and 46% in rev-vdW-DF2; 43, 42, 41 and 53% in RPBE; 4, 5, 35 and 24% in ωB97M-V.", "Energies are electronic ones, extrapolated to no smearing, with no zero-point, thermal or entropy terms and no spin–orbit coupling. They hold for this slab and coverage, and the slab's size wasn't varied for this case.", "These are differences between minima. No barrier was calculated, nor any decomposition of the ligands, and each gas is the one written molecule, though some would condense or form larger ones."], "values": [{"quantity": "energy to take up the last ligand", "definition": "[the starting surface] + N₂H₄ → [the surface with 1 N₂H₄ on its Zr atom]", "eV": {"r²SCAN+rVV10": -1.98, "HSE06-D3(BJ)": -1.77, "rev-vdW-DF2": -1.72, "RPBE": -0.76, "ωB97M-V": -1.94, "r²SCAN+rVV10 in VASP": -1.99}, "agreement": "The 4 methods with dispersion agree on the sign, and span 0.26 eV, or 13% of r²SCAN+rVV10's value. RPBE, without dispersion, has the same sign as r²SCAN+rVV10."}, {"quantity": "energy for the atom to leave with its ligands", "definition": "[the surface with 1 N₂H₄ on its Zr atom] → [the surface without its Zr atom and 4 F] + ZrF₄(N₂H₄)", "eV": {"r²SCAN+rVV10": 4.32, "HSE06-D3(BJ)": 3.84, "rev-vdW-DF2": 3.31, "RPBE": 0.76, "ωB97M-V": 4.34, "r²SCAN+rVV10 in VASP": 4.31}, "agreement": "The 4 methods with dispersion agree on the sign, and span 1.03 eV, or 24% of r²SCAN+rVV10's value. RPBE, without dispersion, has the same sign as r²SCAN+rVV10."}, {"quantity": "energy for the atom to leave as its plain halide", "definition": "[the starting surface] → [the surface without its Zr atom and 4 F] + ZrF₄", "eV": {"r²SCAN+rVV10": 3.45, "HSE06-D3(BJ)": 3.1, "rev-vdW-DF2": 2.56, "RPBE": 0.65, "ωB97M-V": 3.49, "r²SCAN+rVV10 in VASP": 3.43}, "agreement": "The 4 methods with dispersion agree on the sign, and span 0.93 eV, or 27% of r²SCAN+rVV10's value. RPBE, without dispersion, has the same sign as r²SCAN+rVV10."}, {"quantity": "energy of the whole removal from this site", "definition": "[the starting surface] + N₂H₄ → [the surface without its Zr atom and 4 F] + ZrF₄(N₂H₄)", "eV": {"r²SCAN+rVV10": 2.34, "HSE06-D3(BJ)": 2.07, "rev-vdW-DF2": 1.59, "RPBE": -0.01, "ωB97M-V": 2.41, "r²SCAN+rVV10 in VASP": 2.32}, "agreement": "The 4 methods with dispersion agree on the sign, and span 0.82 eV, or 35% of r²SCAN+rVV10's value."}, {"quantity": "energy of the whole removal from the bulk crystal", "definition": "[one Zr atom's share of the bulk crystal] + N₂H₄ → ZrF₄(N₂H₄)", "eV": {"r²SCAN+rVV10": 1.48, "HSE06-D3(BJ)": 1.26, "rev-vdW-DF2": 0.92, "RPBE": -0.28, "ωB97M-V": 1.54}, "agreement": "The 4 methods with dispersion agree on the sign, and span 0.62 eV, or 42% of r²SCAN+rVV10's value. RPBE, without dispersion, has the opposite sign to r²SCAN+rVV10."}], "notes": ["In the search for the surface with 1 N₂H₄ on its Zr atom, the learned potential met a form 0.12 eV below its own lowest, in which a ligand was no longer bonded to the reacting atom, and which DFT didn't calculate. That form was passed over, so the state may be metastable."], "states": {"about": "All of these are r²SCAN+rVV10's, unless a key names another method. An atom's number is its place in the cell, and a bonded neighbour is any atom within about 1.3 times the sum of the covalent radii. A slab's gap and edges are those of the whole thin slab at its k-points, surface states and underside included, so they aren't the material's own. Where a molecule has no bound empty level, its LUMO is a state of its box. The dipole is the whole cell's, and is positive where its positive end is on top. Numbers differ from state to state. Positions are those of the reacting atom, its ligands and their bonded neighbours, or of the atoms around a vacancy, with the vacuum along +z.", "each": [{"state": "the starting surface", "formula": "Zr₃₂F₁₂₈", "bonded_neighbours_Å": {"Zr25": "F143 1.87, F133 2.02, F110 2.03, F119 2.04, F124 2.05, F116 2.12"}, "bonds_that_tie_it_to_the_surface_Å": {"Zr25": [2.02, 2.03, 2.04, 2.05, 2.12]}, "bader_charges_e": {"Zr25": 2.88}, "gap_eV": {"r²SCAN+rVV10": 5.56, "HSE06-D3(BJ)": 7.06}, "band_edges_from_the_vacuum_eV": {"r²SCAN+rVV10": {"highest_filled": -10.82, "lowest_empty": -5.26}, "HSE06-D3(BJ)": {"highest_filled": -11.98, "lowest_empty": -4.92}}, "dipole_e_Å": 0.01, "positions_Å": "Zr25 15.18 11.83 17.91; F110 17.09 11.22 18.23; F116 15.98 12.85 16.23; F119 13.26 11.81 17.20; F124 15.23 10.32 16.52; F133 14.82 13.74 18.44; F143 14.66 11.03 19.52"}, {"state": "the surface with 1 N₂H₄ on its Zr atom", "formula": "Zr₃₂N₂H₄F₁₂₈", "other_starts_relaxed_by_dft_lie_higher_by_eV": [0.31, 0.35, 0.36], "bonded_neighbours_Å": {"Zr25": "F143 1.91, F133 2.08, F110 2.10, F119 2.13, F124 2.15, F116 2.15, N161 2.31, N162 2.40"}, "bonds_that_tie_it_to_the_surface_Å": {"Zr25": [2.08, 2.1, 2.13, 2.15, 2.15]}, "ligands'_bonds_to_metal_atoms_Å": ["N₂H₄: N161–Zr25 2.31, N162–Zr25 2.40"], "rise_from_its_starting_place_Å": 0.05, "bader_charges_e": {"Zr25": 2.83, "N161": -0.78, "sum over the ligands": 0.23}, "gap_eV": {"r²SCAN+rVV10": 3.97, "HSE06-D3(BJ)": 5.19}, "band_edges_from_the_vacuum_eV": {"r²SCAN+rVV10": {"highest_filled": -8.34, "lowest_empty": -4.37}, "HSE06-D3(BJ)": {"highest_filled": -9.2, "lowest_empty": -4.01}}, "dipole_e_Å": 0.78, "positions_Å": "Zr25 15.22 11.90 17.96; F110 17.09 11.00 18.26; F116 15.92 12.83 16.15; F119 13.29 11.70 17.06; F124 15.34 10.35 16.48; F133 14.20 13.70 18.21; F143 14.48 10.57 19.10; N161 15.99 12.80 19.93; N162 16.73 13.51 18.91; H163 16.61 12.26 20.53; H164 15.44 13.45 20.49; H165 16.53 14.50 18.99; H166 17.74 13.35 19.02"}, {"state": "N₂H₄", "formula": "N₂H₄", "other_starts_relaxed_by_dft_lie_higher_by_eV": [0.12], "bader_charges_e": {"N1": -0.69}}, {"state": "the surface without its Zr atom and 4 F", "formula": "Zr₃₁F₁₂₄", "other_starts_relaxed_by_dft_lie_higher_by_eV": [0.0, 0.06, 0.11, 0.2], "bonded_neighbours_Å": {"F121": "Zr27 1.91", "F129": "Zr24 1.89", "F109": "Zr21 1.89", "Zr24": "F139 1.89, F129 1.89, F114 2.02, F115 2.12, F140 2.15, F120 2.17", "Zr21": "F109 1.89, F137 1.89, F138 2.05, F110 2.08, F112 2.13, F124 2.15", "Zr23": "F144 1.86, F111 2.04, F113 2.07, F116 2.07, F132 2.08, F123 2.09", "Zr26": "F89 2.03, F69 2.04, F120 2.05, F91 2.05, F67 2.09, F131 2.10, F128 2.11", "F116": "Zr23 2.07, Zr7 2.21"}, "gap_eV": {"r²SCAN+rVV10": 5.34, "HSE06-D3(BJ)": 6.87}, "dipole_e_Å": -0.05, "positions_Å": "Zr21 18.72 9.60 18.00; Zr23 11.12 11.19 16.97; Zr24 13.94 15.61 17.89; Zr26 16.74 14.57 15.05; F109 17.22 10.01 19.06; F116 12.07 10.85 15.17; F121 15.20 10.43 16.27; F129 13.27 13.93 18.42"}, {"state": "ZrF₄(N₂H₄)", "formula": "ZrN₂H₄F₄", "bonded_neighbours_Å": {"Zr1": "F4 1.91, F5 1.91, F2 1.92, F3 1.93, N6 2.45"}, "bader_charges_e": {"Zr1": 2.76, "F2": -0.71, "F3": -0.72, "F4": -0.7, "F5": -0.71, "N6": -0.77}, "homo_lumo_gap_eV": {"r²SCAN+rVV10": 5.74, "HSE06-D3(BJ)": 6.93}, "positions_Å": "Zr1 7.42 9.61 8.13; F2 8.33 10.80 6.92; F3 6.37 8.20 7.34; F4 8.38 9.23 9.74; F5 6.01 10.75 8.76; N6 9.15 8.14 7.19; N7 8.82 6.75 7.29; H8 9.99 8.29 7.73; H9 9.35 8.43 6.23; H10 9.36 6.21 6.62; H11 7.84 6.66 7.04"}, {"state": "ZrF₄", "formula": "ZrF₄", "bonded_neighbours_Å": {"Zr1": "F5 1.90, F3 1.90, F2 1.90, F4 1.90"}, "bader_charges_e": {"Zr1": 2.75, "F5": -0.69}}]}, "run_times": ["r²SCAN+rVV10 relaxation in our DFT code, with the learned potential PET-MAD choosing the steps, 15 runs (155 to 166 atoms): 52 to 329 s each on 16 vCPUs (AMD EPYC, Intel Xeon).", "r²SCAN+rVV10 single point in our DFT code, with a search for lower electronic states, 15 runs (155 to 166 atoms): 105 to 338 s each on 16 vCPUs (AMD EPYC, AMD EPYC 9755, Intel Xeon 6975P-C).", "search for low forms with the learned potential PET-MAD and D3(BJ), 3 runs (155 to 166 atoms): 2,360 to 3,409 s each on 16 vCPUs (AMD EPYC, Intel Xeon).", "search for low forms with the learned potential PET-MAD and D3(BJ), 3 runs (155 to 160 atoms): 2,904 to 3,748 s each on 32 vCPUs (AMD EPYC).", "rev-vdW-DF2 single point in our DFT code, with a search for lower electronic states, 4 runs (155 to 166 atoms): 51 to 168 s each on 16 vCPUs (AMD EPYC, Intel Xeon).", "RPBE single point in our DFT code, with a search for lower electronic states, 4 runs (155 to 166 atoms): 42 to 116 s each on 16 vCPUs (AMD EPYC, Intel Xeon).", "HSE06-D3(BJ) single point in our DFT code, with a search for lower electronic states, 2 runs (155 to 160 atoms): 21 to 23 s each on one H200.", "ωB97M-V single point in our DFT code, with a search for lower electronic states (160 atoms): 59 s on one H200.", "HSE06-D3(BJ) single point in our DFT code, with a search for lower electronic states, 2 runs (155 to 166 atoms): 22 to 27 s each on one H100.", "ωB97M-V single point in our DFT code, with a search for lower electronic states, 3 runs (155 to 166 atoms): 62 to 73 s each on one H100.", "search for a molecule's low forms with the learned potential OrbMol-v2, 3 runs (5 to 11 atoms): 13 to 33 s each on 8 vCPUs (AMD EPYC, Intel Xeon).", "r²SCAN+rVV10 relaxation of a molecule in our DFT code, with the learned potential OrbMol-v2 choosing the steps, 4 runs (5 to 11 atoms): 17 to 35 s each on 16 vCPUs (AMD EPYC).", "r²SCAN+rVV10 single point of a molecule in our DFT code, with a search for lower electronic states, 4 runs (5 to 11 atoms): 27 to 62 s each on 8 vCPUs (AMD EPYC).", "rev-vdW-DF2 single point of a molecule in our DFT code, with a search for lower electronic states, 3 runs (5 to 11 atoms): 20 to 59 s each on 8 vCPUs (AMD EPYC, AMD EPYC 9755).", "RPBE single point of a molecule in our DFT code, with a search for lower electronic states, 3 runs (5 to 11 atoms): 12 to 24 s each on 8 vCPUs (AMD EPYC).", "HSE06-D3(BJ) single point of a molecule in our DFT code, with a search for lower electronic states (6 atoms): 21 s on 8 vCPUs (AMD EPYC).", "ωB97M-V single point of a molecule in our DFT code, with a search for lower electronic states (6 atoms): 74 s on 8 vCPUs (AMD EPYC).", "HSE06-D3(BJ) single point of a molecule in our DFT code, with a search for lower electronic states (11 atoms): 11 s on one H100.", "ωB97M-V single point of a molecule in our DFT code, with a search for lower electronic states (11 atoms): 16 s on one H100.", "HSE06-D3(BJ) single point of a molecule in our DFT code, with a search for lower electronic states (5 atoms): 12 s on one H200.", "ωB97M-V single point of a molecule in our DFT code, with a search for lower electronic states (5 atoms): 14 s on one H200.", "r²SCAN+rVV10 single point of the bulk crystal in our DFT code, with a search for lower electronic states (30 atoms): 18 s on 16 vCPUs (AMD EPYC).", "rev-vdW-DF2 single point of the bulk crystal in our DFT code, with a search for lower electronic states (30 atoms): 11 s on 16 vCPUs (AMD EPYC).", "RPBE single point of the bulk crystal in our DFT code, with a search for lower electronic states (30 atoms): 10 s on 16 vCPUs (AMD EPYC).", "HSE06-D3(BJ) single point of the bulk crystal in our DFT code, with a search for lower electronic states (30 atoms): 23 s on one H200.", "ωB97M-V single point of the bulk crystal in our DFT code, with a search for lower electronic states (30 atoms): 36 s on one H200."]}